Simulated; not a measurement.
{"formula": "MgZrS3", "space_group": "P2_1/m", "property": "band gap under pressure", "method": {"name": "r²SCAN, from cells of slightly less and more volume with the shape and atoms relaxed, at 0 K", "program": "dft", "known_error": "In our tests of r²SCAN on nine mostly stiff crystals without moments, the gap's dE/d ln V was on average 1.0 eV from the measured one and its dE/dP 7 meV per GPa, though a soft crystal's error per GPa can be many times that."}, "notes": ["The remaining notes are on the crystal's structure and ground state.", "The gap in r²SCAN is typically 20 to 30% too narrow, by our tests."], "values": {"gap_slope_with_pressure_meV_per_GPa": -52.0, "gap_slope_with_log_volume_eV": 2.61, "least_direct_gap_slope_with_log_volume_eV": 2.61, "hydrostatic_bulk_modulus_GPa": 50.1}, "structure": {"cell": {"a": 6.507, "b": 3.72, "c": 9.065, "beta": 101.44}, "sites": [["Mg", "2e", 0.2179, 0.25, 0.4615], ["Zr", "2e", 0.3468, 0.25, 0.8341], ["S", "2e", 0.5428, 0.25, 0.3427], ["S", "2e", 0.7291, 0.25, 0.9954], ["S", "2e", 0.9925, 0.25, 0.6717]], "relaxed_in": "r²SCAN", "starting_structure": "a calculated one from the Alexandria database"}, "ground_state": {"method": "r²SCAN", "program": "dft", "energy_above_hull_meV_per_atom": 46, "band_gap_eV": 1.42, "magnetic_order": "none"}, "notes_on_the_results": {"notes": ["With 2% less and more volume (steps of 0.02 in ln V), and the shape and atoms relaxed, the pressure changes by +1.06 and −0.94 GPa, which is a bulk modulus of 50.1 GPa. Each 1% of volume changes a by 0.40%, b by 0.27% and c by 0.41%, and the angles too.", "The r²SCAN gap changes by −55 meV when squeezed and by +50 meV when stretched, so dE/d ln V is 2.61 eV and dE/dP is −52.0 meV per GPa.", "The gap stays direct, so the least direct gap has nearly the same slope."]}, "run_times": {"this_property": ["r²SCAN relaxation in a fixed cell, 9 runs (10 atoms, 168 k-points): from 8 s (3 steps) to 20 s (7 steps) on 16 vCPUs (AMD EPYC), summing to 2.0 min.", "r²SCAN single point with band energies, 3 runs (10 atoms, 48 k-points, bands at 42 k-points): 9 to 28 s each on 4 vCPUs (AMD EPYC), summing to 65 s.", "Together these used 36 vCPU-minutes."]}}